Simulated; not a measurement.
{"formula": "Sr2Pt7AlP3", "space_group": "I-4m2", "property": "plasma frequency and Fermi velocity", "method": {"name": "r²SCAN", "program": "The DFT code and BoltzTraP2 26.3.1", "known_error": "In our tests on 28 metals, its plasma frequencies missed the measured ones by 13% in the median and were mostly too high, most of all in the magnets Fe and FeSn, at 1.7 and 2.6 times the measured."}, "notes": ["BoltzTraP2 interpolated the bands from 245 irreducible k-points. The sums over the Fermi surface are at 300 K, without spin–orbit coupling. The plasma frequency is Drude's, unscreened. All electrons are taken to have one mean free path λ, which isn't calculated. Correlations that make electrons heavier are left out."], "structure": {"cell": {"a": 4.082, "c": 27.087}, "sites": [["Sr", "4e", 0, 0, 0.3351], ["Pt", "2a", 0, 0, 0], ["Pt", "4e", 0, 0, 0.2062], ["Pt", "4f", 0, 0.5, 0.0687], ["Pt", "4f", 0, 0.5, 0.5707], ["Al", "2b", 0, 0, 0.5], ["P", "2c", 0, 0.5, 0.25], ["P", "4e", 0, 0, 0.1192]], "relaxed_in": "r²SCAN", "starting_structure": "a calculated one, made by putting other elements into a structure from the Materials Project or the Crystallography Open Database and relaxing it with the learned potential PET-OMat"}, "values": {"plasma_frequency_eV": 2.4, "rms_fermi_velocity_1e5_m_per_s": 3.5, "resistivity_times_mean_free_path_1e-16_ohm_m2": 31.7, "lowest_plasma_frequency_eV": 0.73, "highest_plasma_frequency_eV": 2.89, "resistivity_times_mean_free_path_along_best_axis_1e-16_ohm_m2": 22.1, "resistivity_times_mean_free_path_along_worst_axis_1e-16_ohm_m2": 255}, "ground_state": {"method": "r²SCAN", "program": "dft", "energy_above_hull_meV_per_atom": 7, "magnetic_order": "none"}, "notes_on_the_results": {"notes": ["The plasma frequency is 2.89 eV in the ab plane and 0.73 along c, with a root mean square of 2.40. On their own k-mesh, these sums have 0.31 states per eV and atom at the Fermi level.", "The resistivity times λ is 22.1 × 10⁻¹⁶ Ω m² in the ab plane and 255 along c, with a harmonic mean of 31.7."]}, "run_times": {"this_property": ["r²SCAN single point with band energies (13 atoms, 200 k-points, bands at 45 k-points): 35 s on 4 vCPUs (AMD EPYC).", "r²SCAN single point with band energies, 4 runs (13 atoms, 200 k-points): from 12 s (bands at 106 k-points) to 35 s (bands at 320 k-points) on 16 vCPUs (AMD EPYC), summing to 98 s.", "BoltzTraP2, band interpolation and Boltzmann transport, 3 runs (13 atoms, 8 bands): from 3 s (45 irreducible k-points) to 4 s (245 irreducible k-points) on 4 vCPUs (AMD EPYC), summing to 10 s.", "Together these used 29 vCPU-minutes."]}}